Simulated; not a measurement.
{"material": "amorphous In₅₀Ga₃₀Ge₂₀ oxide", "nominal_atomic_percent": {"Ga": 11.54, "Ge": 7.69, "In": 19.23, "O": 61.54}, "how_its_cells_were_made": "The learned potential PET-MAD-S 1.6 cooled 6 melts of about 100 atoms (starting temperature 3300 to 4000 K) at 73 to 88 K/ps, with its pressure corrected to DFT's, to 45% of their starting temperature, and then to 300 K in a few ps. VASP, in r²SCAN+rVV10 without spin, then relaxed each glass's atoms and volume at 0 K. Springs kept the hot anions from pairing. So fast a quench leaves more disorder than a real glass has, and the composition may really crystallise or unmix.", "cell": "Number 5 of 6. One cell's values scatter about the glass's.", "atoms_in_the_cell": {"Ga": 12, "Ge": 7, "In": 20, "O": 62}, "structure": {"method": "A learned potential's quench, last relaxed in r²SCAN+rVV10 by our DFT code.", "cubic_cell_side_angstrom": 10.839, "positions_angstrom": {"Ga": [[7.17, 3.37, 8.64], [3.03, 6.16, 1.9], [5.97, 6.93, 1.91], [5.62, 8.33, 9.25], [0.79, 3.74, 1.75], [5.32, 9.95, 6.74], [2.67, 9.9, 8.94], [8.23, 8.6, 6.86], [7.47, 10.77, 8.62], [6.8, 1.57, 2.29], [10.11, 10.32, 2.09], [1.82, 7.26, 9.72]], "Ge": [[3.32, 3.95, 8.99], [9.28, 3.55, 6.51], [0.12, 6.84, 7.03], [3.3, 4.38, 5.8], [5.89, 5.41, 10.38], [3.81, 9.0, 3.82], [5.13, 4.38, 3.44]], "In": [[5.26, 1.09, 10.14], [8.13, 7.14, 4.18], [1.77, 1.44, 10.58], [6.01, 6.05, 7.17], [9.25, 1.61, 10.8], [10.83, 1.14, 7.8], [8.26, 0.15, 4.66], [10.79, 7.23, 1.42], [8.38, 4.62, 1.74], [6.26, 2.27, 5.99], [0.34, 9.26, 4.8], [7.37, 9.5, 1.08], [9.88, 8.89, 9.52], [3.66, 9.02, 0.81], [0.09, 5.23, 4.22], [0.6, 1.89, 4.54], [10.7, 4.58, 9.46], [3.29, 7.78, 6.58], [2.83, 0.93, 6.46], [3.71, 1.5, 2.63]], "O": [[6.57, 1.66, 8.44], [1.22, 5.54, 2.21], [1.96, 0.82, 8.46], [5.29, 2.98, 2.42], [0.18, 7.07, 5.29], [1.72, 4.42, 5.22], [3.59, 5.11, 3.29], [9.44, 6.15, 2.82], [1.13, 9.09, 9.58], [5.29, 8.07, 7.34], [8.12, 2.6, 1.53], [0.0, 0.61, 0.84], [6.5, 5.47, 3.3], [4.19, 7.7, 2.61], [2.42, 8.47, 4.77], [3.59, 8.2, 9.52], [0.03, 2.72, 6.44], [8.97, 3.47, 8.32], [3.66, 2.53, 9.94], [8.99, 9.01, 5.05], [6.48, 6.62, 9.2], [3.29, 10.77, 10.56], [7.82, 8.85, 8.77], [7.49, 0.37, 10.55], [7.57, 7.02, 6.16], [8.38, 2.03, 6.04], [5.7, 8.49, 0.36], [3.18, 3.35, 7.28], [2.66, 1.64, 4.45], [10.3, 0.29, 3.85], [4.85, 0.89, 6.43], [10.8, 6.75, 10.15], [3.3, 9.78, 7.18], [1.98, 4.9, 9.65], [7.27, 10.27, 6.64], [10.7, 3.34, 3.27], [9.12, 4.7, 5.22], [6.61, 1.31, 4.11], [4.77, 3.62, 5.04], [7.2, 6.01, 0.76], [4.66, 5.05, 8.98], [2.19, 7.45, 0.8], [2.14, 2.52, 1.52], [6.66, 4.1, 7.03], [7.05, 8.15, 2.74], [10.04, 8.27, 7.47], [10.4, 5.3, 7.54], [10.18, 4.15, 0.63], [0.11, 2.4, 9.63], [8.21, 10.83, 2.41], [5.54, 10.2, 8.84], [6.64, 3.81, 10.3], [4.1, 5.91, 6.18], [5.08, 9.24, 4.95], [5.39, 0.71, 1.39], [3.31, 10.2, 2.62], [1.73, 7.04, 7.76], [9.4, 0.16, 8.84], [4.68, 5.84, 0.85], [0.83, 0.11, 6.06], [9.39, 8.9, 0.72], [0.23, 8.83, 2.74]]}}, "density": {"method": "The volume that VASP's r²SCAN+rVV10 gave after the learned potential's quench.", "known_error": "It was 4% from the measured density (root mean square) in 45 oxide glasses and dense films.", "g_per_cm3": 6.04}, "thermal_conductivity": {"method": "Calculated by the harmonic theory of Allen and Feldman, in r²SCAN+rVV10 without spin, by our plane-wave PAW DFT code. That relaxed the cell's atoms again at its volume, to 0.003 eV/Å, and found its force constants by perturbation theory, at 500 eV and Γ. They were interpolated to 4×4×4 wavevectors, with the long-ranged forces of the Born charges. A mode's diffusivity sums its couplings to the others by the heat flux, and we gave that sum's delta function a Gaussian's standard deviation of 1 meV, which is four spacings of the lower half of the modes. The modes have Bose–Einstein statistics, and the structure is frozen at every temperature. Anharmonicity, the long free paths of sound waves, any electrons' heat and a film's interfaces are left out.", "known_error": "It usually reads low, and it failed its check on films. For about 55 bulk oxide glasses at room temperature, it gave a median 0.8 of the measured value, and 0.65 to 1.1 for eight in ten. About a quarter of those were measured as diffusivities, which we multiplied by our own heat capacities. For 19 oxide and nitride films the median was 0.8 too, but that range was 0.5 to 1.6, and it predicted the changes between one laboratory's films no better than assuming none. In–Zn and In–Ga–Zn oxides read 0.45 to 0.75, and no oxide of Hf or Zr could be checked. Other temperatures are nearly unchecked, and the cold values can be much lower still, as Si₃N₄'s was at 100 K.", "at_300_k_w_per_m_k": 0.795, "along_x_y_and_z_at_300_k_w_per_m_k": [0.754, 0.789, 0.842], "by_temperature_w_per_m_k": {"100 K": 0.454, "150 K": 0.594, "200 K": 0.688, "250 K": 0.751, "300 K": 0.795, "400 K": 0.848, "500 K": 0.876, "600 K": 0.893}}, "dielectric_response": {"method": "Perturbation theory in r²SCAN+rVV10 by our DFT code, on a shifted 2×2×2 mesh, with the ions' part from the harmonic modes at Γ. One soft mode can dominate that part in a cell.", "known_error": "These weren't themselves checked against measurements. In 356 oxide cells both constants were a median 2% above those of a method in VASP, whose static constant erred by about 25% against measured oxides. That one was 1.6 to 1.8 times too high for five of nine films with much La or Zr, and only 0.4 to 0.6 of the four highest measured constants, those of Nb₂O₅, SrTa₂O₆, LaLuO₃ and a bismuth borate.", "electronic_dielectric_constant": 4.01, "static_dielectric_constant": 16.6, "mean_born_charges_e": {"Ga": 3.03, "Ge": 3.45, "In": 3.33, "O": -2.05}}, "run_times": ["r²SCAN+rVV10 relaxation, perturbation theory with a field and Allen–Feldman sums in our DFT code (101 atoms): 618 s on 16 vCPUs (AMD EPYC)."]}